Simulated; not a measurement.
{"formula": "C19H16N2OS", "space_group": "P1", "property": "spin–orbit splittings at the band edges", "method": {"name": "r²SCAN with spin–orbit coupling", "program": "dft", "known_error": "In our tests on 11 semiconductors with no atom heavier than tellurium, r²SCAN's split-off energies were typically 5% under the measured ones (in Carrier and Wei, arXiv:cond-mat/0403409), while its gaps are usually too narrow, and its spin splittings have had only one test against measurement (Sakano et al., arXiv:1205.3005)."}, "notes": ["The bands, and so the gap, were made self-consistent with spin–orbit coupling, with no atom moved.", "Coordinates of k are in the reciprocal axes of the conventional cell.", "The remaining notes are on the crystal's structure and ground state.", "In a crystal of molecules, the gap in r²SCAN+rVV10 was typically 35 to 45% narrower than by G₀W₀ in our tests."], "values": {"r²SCAN_gap_without_the_coupling_eV": 2.01, "r²SCAN_gap_with_the_coupling_eV": 2.01, "valence_top_at": "zone-boundary point k = (0, 0.5, 0)", "conduction_bottom_at": "zone-boundary point k = (0, 0, 0.5)", "valence_spin_splitting_meV": 0, "valence_spin_splitting_coefficient_α_eV_Å": "under 0.05", "conduction_spin_splitting_meV": 0, "conduction_spin_splitting_coefficient_α_eV_Å": "under 0.05"}, "structure": {"cell": {"a": 4.389, "b": 6.881, "c": 12.756, "alpha": 76.65, "beta": 87.67, "gamma": 85.85}, "sites": [["C", "1a", 0, 0, 0], ["C", "1a", 0.002, 0.238, 0.3586], ["C", "1a", 0.1258, 0.6887, 0.945], ["C", "1a", 0.151, 0.8077, 0.0219], ["C", "1a", 0.2776, 0.496, 0.963], ["C", "1a", 0.3244, 0.7298, 0.1148], ["C", "1a", 0.4447, 0.425, 0.0542], ["C", "1a", 0.4684, 0.5419, 0.1308], ["C", "1a", 0.4999, 0.7127, 0.4285], ["C", "1a", 0.513, 0.6737, 0.5519], ["C", "1a", 0.5353, 0.8848, 0.5731], ["C", "1a", 0.6356, 0.9963, 0.7381], ["C", "1a", 0.6772, 0.896, 0.3902], ["C", "1a", 0.7048, 0.9932, 0.4736], ["C", "1a", 0.8106, 0.9713, 0.2898], ["C", "1a", 0.8155, 0.9339, 0.839], ["C", "1a", 0.8311, 0.0637, 0.9093], ["C", "1a", 0.8664, 0.1637, 0.4592], ["C", "1a", 0.9732, 0.1428, 0.2746], ["H", "1a", 0.0231, 0.097, 0.0548], ["H", "1a", 0.0829, 0.2029, 0.1974], ["H", "1a", 0.1338, 0.3693, 0.346], ["H", "1a", 0.258, 0.4089, 0.9029], ["H", "1a", 0.2619, 0.743, 0.4035], ["H", "1a", 0.3404, 0.8209, 0.1732], ["H", "1a", 0.3071, 0.9588, 0.5774], ["H", "1a", 0.3124, 0.6018, 0.5919], ["H", "1a", 0.5599, 0.2767, 0.0687], ["H", "1a", 0.5947, 0.5824, 0.3999], ["H", "1a", 0.6016, 0.4815, 0.2021], ["H", "1a", 0.7209, 0.4311, 0.6349], ["H", "1a", 0.715, 0.2111, 0.8884], ["H", "1a", 0.7953, 0.895, 0.2247], ["H", "1a", 0.8255, 0.7483, 0.7002], ["H", "1a", 0.8924, 0.2369, 0.5246], ["O", "1a", 0.7849, 0.5567, 0.5895], ["N", "1a", 0.6814, 0.8716, 0.6736], ["N", "1a", 0.9594, 0.7548, 0.8552], ["S", "1a", 0.3965, 0.2024, 0.7127]], "relaxed_in": "r²SCAN+rVV10", "starting_structure": "a measured one from the Crystallography Open Database"}, "ground_state": {"method": "r²SCAN+rVV10", "program": "dft", "energy_above_hull_meV_per_atom": 185, "magnetic_order": "none"}, "notes_on_the_results": {"notes": ["Without the coupling, neither edge is a threefold level that lies clear of the other bands, so no split-off energy is given.", "Spins at the valence edge: the band's two branches lie within 1 meV of each other. Near the zone-boundary point k = (0, 0.5, 0) they have no splitting that is linear in k, or one with a coefficient under 0.05 eV Å. The fit gives about 0.014, which is too small to be resolved here.", "Spins at the conduction edge: the band's two branches lie within 1 meV of each other. Near the zone-boundary point k = (0, 0, 0.5) they have no splitting that is linear in k, or one with a coefficient under 0.05 eV Å."]}, "run_times": {"this_property": ["r²SCAN single point, 2 runs (39 atoms): 6 s (30 k-points) and 14 s (120 k-points) on 16 vCPUs (AMD EPYC).", "r²SCAN single point with band energies, 2 runs (39 atoms, 30 k-points): 15 s (bands at 47 k-points) and 22 s (bands at 111 k-points) on 16 vCPUs (AMD EPYC).", "r²SCAN+SOC single point with band energies (39 atoms, 30 k-points, with a search for the band edges over many further k-points): 94 s on 16 vCPUs (AMD EPYC).", "Together these used 40 vCPU-minutes."]}}